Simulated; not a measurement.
{"formula": "CsRbCd2F6", "space_group": "P4/mmm", "property": "Bader charges", "method": {"name": "r²SCAN, with Bader's analysis of the density", "program": "our DFT code", "known_error": "In our tests on over 100 crystals, our DFT code's and VASP's mean charges of an element differed by 0.01 e in the median, and by about 0.3 e at most, in perchlorates, where our DFT code's match a calculation with all the electrons."}, "notes": ["A Bader charge is not an oxidation state: in a salt it's usually smaller, and in an alloy it also counts how the atoms share the space.", "Our own script averages the atoms' charges, and gives any maximum of the density on a bond between two like atoms of a non-metal or metalloid to those atoms.", "The remaining notes are on the crystal's structure and ground state.", "The gap of a halide in r²SCAN is typically 25 to 35% too narrow, by our tests."], "structure": {"cell": {"a": 4.445, "c": 8.887}, "sites": [["Cs", "1a", 0, 0, 0], ["Rb", "1b", 0, 0, 0.5], ["Cd", "2h", 0.5, 0.5, 0.252], ["F", "1c", 0.5, 0.5, 0], ["F", "1d", 0.5, 0.5, 0.5], ["F", "4i", 0, 0.5, 0.257]], "relaxed_in": "r²SCAN", "starting_structure": "a calculated one, made by putting other elements into a structure from the Materials Project or the Crystallography Open Database and relaxing it with the learned potential PET-OMat"}, "values": {"mean_charges_e": {"Cs": 0.92, "Rb": 0.91, "Cd": 1.49, "F": -0.8}, "mean_basin_volumes_Å3": {"Cs": 31.7, "Rb": 25.5, "Cd": 13.8, "F": 15.1}}, "ground_state": {"method": "r²SCAN", "program": "our DFT code", "energy_above_hull_meV_per_atom": 0, "magnetic_order": "none"}, "run_times": {"this_property": ["Our DFT code, r²SCAN single point with Bader charges (10 atoms, 216 k-points): 14 s on 4 vCPUs (Intel Xeon)."]}}